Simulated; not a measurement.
{"formula": "LaAg2Al4Si", "space_group": "P4/nmm", "property": "optical response and colour of a metal", "method": {"name": "r²SCAN", "program": "dft", "known_error": "In our tests on 21 metals, its reflectance near 633 nm missed the measured one by 4 percentage points in the median, but by 19 to 28 in copper, TiN and AuAl₂, and in an earlier test by 38 in VN."}, "notes": ["The spectrum is that of independent particles, without local fields or spin–orbit coupling. The free electrons' damping isn't calculated, but taken as 0.1 eV. The transitions between bands are smeared by 0.1 eV, and their lifetimes, which would smooth peaks and dips, are left out.", "A reflectance is a flat surface's at normal incidence, and the colour is that of its mirror reflection in daylight. They and ε are means over polarisations. The film is free-standing and has that mean ε, and the sunlight is AM1.5G. The sphere is far smaller than the wavelength, and a value for a range is a mean over photon energy. The dip is the lowest clear local minimum from 390 to 750 nm, and its place is only rough.", "r²SCAN puts the filled d bands of Ag too high, so any transitions from them begin too low, in a true metal by some tenths of an eV. r²SCAN misplaces the f levels of La, so the transitions from or to them are unreliable.", "The lowest plasmon is taken as the first energy at which ε₁ rises through zero with an ε₂ under 2, or under 5 if that zero is sharp. The strongest peak of energy loss can lie far higher. Over 8 eV ε₁ often grazes zero, so the plasmon can be many eV wide, and another zero could have counted. Its energy hasn't been tested against measurement."], "values": {"unscreened_plasma_energy_of_free_electrons_eV": 4.13, "least_unscreened_plasma_energy_over_polarisations_eV": 2.72, "polarisation_of_plasmon_and_onset": "across c", "lowest_plasmon_eV": 13.54, "interband_onset_eV": null, "reflectance_percent": {"450 nm": 54, "550 nm": 54, "633 nm": 52, "650 nm": 53}, "permittivity_at_633_nm": {"ε1": 3.6, "ε2": 21}, "dip_in_reflectance": {"wavelength_nm": 500, "reflectance_percent": 50}, "interband_ε2": {"0.5 eV": 51, "0.75 eV": 40, "1 eV": 30, "1.25 eV": 26, "1.5 eV": 23, "2 eV": 21, "3 eV": 22, "5 eV": 6.0}, "colour_CIELAB": {"L*": 78, "a*": 1, "b*": -1, "C*": 1}, "sunlight_absorbed_by_an_opaque_piece_percent": 42, "daylight_through_a_10_nm_film_percent": 21, "width_of_hyperbolic_range_eV": 0.0, "absorption_of_a_small_sphere_in_water_um2_per_um3": {"400 to 700 nm": 12, "700 to 1350 nm": 5.3}, "mean_interband_ε2_from_800_to_2500_nm": 32}, "structure": {"origin_choice": 2, "cell": {"a": 6.152, "c": 8.221}, "sites": [["La", "2a", 0.75, 0.25, 0], ["Ag", "2b", 0.75, 0.25, 0.5], ["Ag", "2c", 0.25, 0.25, 0.1509], ["Al", "8j", 0.0014, 0.0014, 0.6767], ["Si", "2c", 0.25, 0.25, 0.8492]], "relaxed_in": "r²SCAN", "starting_structure": "a guess, made by putting other elements into another crystal's structure, and relaxing or resizing it with learned potentials"}, "ground_state": {"method": "r²SCAN", "program": "dft", "energy_above_hull_meV_per_atom": 0, "magnetic_order": "none"}, "notes_on_the_results": {"notes": ["The free electrons' plasma energy is 4.13 eV (4.7 across c and 2.7 along c). The plasmon is given for light polarised across c, where the crystal conducts best. That polarisation's ε₁ first rises through zero at 1.83 eV, but with an ε₂ of 21 that is too damped to count as a plasmon. The lowest zero that is sharp, or has little loss, is the plasmon at 13.54 eV.", "Up to 8 eV, the mean ε₂ of the transitions between bands has a local peak of 24 at 2.8 eV. For light polarised across c, the ε₂ of the transitions between bands is already over 1 at 0.3 eV, the lowest energy that is looked at, so no onset is given. A clear window, in which it stays under 1 just above the plasmon, is looked for only where the plasmon lies under 5 eV.", "At 633 nm, depending on the polarisation, it reflects 54% across c and 50% along c, a contrast of 4 points.", "The absorption of a small sphere of it in water has no strong, clear peak between 0.5 and 5 eV, but rises to 78 μm² per μm³ by 5 eV. The sphere's plasmon needs ε₁ near −3.5 and a small ε₂.", "From 0.61 eV to 1.82 eV, ε₁ is negative for one polarisation and positive for another, and that is the widest of several such stretches. But to count as hyperbolic it has to be larger in size than ε₂ in both, and no such range is 0.05 eV wide. Within that stretch it comes nearest at 1.03 eV, where ε is −15 + 33i across c and 11 + 25i along c."]}, "run_times": {"this_property": ["r²SCAN single point with independent-particle optics (16 atoms, 192 k-points, 48-point k-mesh for the optics, 180 bands, k·p interpolation between the k-points): 99 s on 4 vCPUs (AMD EPYC)."]}}